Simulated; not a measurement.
{"formula": "Ba3B2N4", "space_group": "Immm", "property": "refractive index and optical absorption", "method": {"name": "r²SCAN by independent particles, moved to HSE06's gap, without excitons, local fields, phonons or spin–orbit coupling", "program": "dft", "known_error": "In our tests on 54 crystals with direct gaps over 1.2 eV, it missed the refractive index measured below the gap by 3% on average, while Abbe numbers were about a quarter too high, and absorption near the edge was often only half the measured."}, "notes": ["Local fields, which are strong in a molecule or a molecular ion, would lower the index most along its bonds, and can halve the birefringence.", "The onsets share the error of HSE06's gap. In our tests on 150 semiconductors to which it gave 1 to 4 eV, HSE06 missed the measured gap by 0.3 eV on average, and was up to about 1 eV too narrow in ionic ones.", "Coordinates of k are in the reciprocal axes of the conventional cell.", "The remaining notes are on the crystal's structure and ground state.", "The gap in r²SCAN is typically 20 to 30% too narrow, by our tests."], "structure": {"cell": {"a": 4.065, "b": 7.261, "c": 11.56}, "sites": [["Ba", "2a", 0, 0, 0], ["Ba", "4j", 0.5, 0, 0.3015], ["B", "4h", 0, 0.2242, 0.5], ["N", "8l", 0, 0.2467, 0.3849]], "relaxed_in": "r²SCAN", "starting_structure": "a calculated one from the Alexandria database"}, "values": {"refractive_index_at_long_wavelengths": 2.05, "electronic_permittivity": 4.2, "refractive_index_at_589_nm": 2.12, "refractive_index_at_589_nm_by_polarisation": {"along a": 2.04, "along b": 2.04, "along c": 2.3}, "birefringence_at_long_wavelengths": 0.215, "birefringence_at_589_nm": 0.264, "abbe_number": null, "onset_of_direct_absorption_at_1_per_μm_eV": 2.96, "onset_above_band_gap_eV": 0.46, "onset_of_direct_absorption_at_10_per_μm_eV": 4.03, "direct_absorption_at_589_nm_per_μm": 0, "efficiency_of_an_ideal_solar_cell_0.5_μm_thick_by_direct_absorption_percent": 4.6}, "ground_state": {"method": "r²SCAN", "program": "dft", "energy_above_hull_meV_per_atom": 28, "magnetic_order": "none"}, "notes_on_the_results": {"notes": ["Every transition is moved up by 0.73 eV, which makes the least direct gap 2.66 eV, as in HSE06. The band gap in HSE06 is 2.50 eV, and without phonons nothing is absorbed between the two.", "The transition across r²SCAN's least direct gap, at a point near k = (0.36, 0, 1), is forbidden or nearly so: its Kane energy 2|p|²/m is under 0.01 eV. The first transition at that point whose mean Kane energy is 1 eV or more lies 2.63 eV higher.", "Direct absorption that is under 1 per μm, but can still matter in a thick piece, begins at the least direct gap of 2.66 eV.", "Some polarisation reaches 1 per μm at 2.87 eV, and at 3.41 eV all of them do, a spread of 0.54 eV. By axis, it is first reached at 3.41 eV along a, 2.87 eV along b and 3.37 eV along c.", "Up to 10 eV, the mean ε₂, smoothed by 0.1 eV, has peaks of 1.4 at 4.3 eV, 6.3 at 6.9 eV and 5.0 at 8.2 eV.", "The mean index rises by 0.0694 from 656 to 486 nm, for an Abbe number of 16.2, which doesn't count, since the crystal absorbs at or near those wavelengths.", "The mean indices, the absorption, its onsets and the efficiency are from n and k averaged over the three principal polarisations, whose permittivities are the eigenvalues of the complex tensor. The electronic permittivity is the mean of those eigenvalues in the static limit, and so needn't be the mean index squared.", "Sunlight (AM1.5G) offers 6.1 mA/cm² above the band gap of 2.50 eV, of which a film 500 nm thick on a mirror, with no reflection at its front, absorbs 2.3 by direct transitions. With only the radiative loss of a perfect absorber with that gap, a film's efficiency would be 4.6%.", "The remaining notes are on the crystal's structure and ground state.", "The crystal lies 28 meV per atom above another structure of this formula, a measured one (COD 1510704) in space group P2_12_12_1."]}, "run_times": {"this_property": ["HSE06 single point with band energies (9 atoms, 72 k-points, bands at 4 k-points): 9 s on 16 vCPUs (AMD EPYC).", "r²SCAN single point with independent-particle optics (9 atoms, 96 k-points, 48-point k-mesh for the optics, 77 bands, k·p interpolation between the k-points): 38 s on 4 vCPUs (AMD EPYC).", "r²SCAN single point with independent-particle optics (9 atoms, 96 k-points, 1 k-point for the optics, 30 empty bands): 10 s on 4 vCPUs (AMD EPYC).", "Together these used 5.6 vCPU-minutes."]}}